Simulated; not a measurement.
{"formula": "Cr4WF12", "space_group": "I4/mmm", "property": "band gap", "method": {"name": "HSE06, without phonons or spin–orbit coupling", "program": "dft", "known_error": "In our tests on 44 magnetic insulators of 3d metals, HSE06 missed the measured gap, mostly an edge of absorption, by 0.7 eV on average, and was usually too wide."}, "notes": ["The least direct gap is taken within one spin.", "Spin–orbit coupling, which is left out, may change this gap.", "An atomic sphere holds only a third to three quarters of a 4d or 5d ion's spin.", "Coordinates of k are in the reciprocal axes of the conventional cell.", "The remaining notes are on the crystal's structure and ground state.", "The gap in r²SCAN+U may be too narrow, but a U on Mo or W can also open a gap in a crystal that is really a metal.", "The magnetic orders were compared without spin–orbit coupling, which is strong on W, and can change which is lowest.", "r²SCAN+U can choose the wrong magnetic order, or give one to a crystal that really has none."], "caution": "The crystal's structure or ground state is in some doubt; see the notes after the results.", "structure": {"cell": {"a": 8.301, "c": 7.392}, "sites": [["Cr", "8f", 0.25, 0.25, 0.25], ["W", "2a", 0, 0, 0], ["F", "8h", 0.3009, 0.3009, 0], ["F", "16n", 0, 0.2048, 0.165]], "relaxed_in": "r²SCAN+U (U = 1 eV on Cr and 3 eV on W)", "starting_structure": "a calculated one from the Alexandria database"}, "values": {"band_gap_eV": 2.41, "gap_type": "between opposite spins", "valence_top_at": "zone-boundary point k = (1, 0, 0)", "conduction_bottom_at": "Γ", "least_direct_gap_eV": 2.78, "least_direct_gap_at": "Γ", "band_gap_with_spin_orbit_eV": null, "sizes_of_the_largest_moments_within_atomic_spheres_μB": {"Cr": 3.11, "W": 1.11}}, "ground_state": {"method": "r²SCAN+U", "program": "dft", "energy_above_hull_meV_per_atom": 239, "band_gap_eV": 1.01, "band_gap_with_spin_orbit_eV": 1.01, "magnetic_order": "ferromagnetic"}, "notes_on_the_results": {"notes": ["The valence top is in the majority spin, and the conduction bottom in the other.", "HSE06 with spin–orbit coupling isn't set up here for magnets. The change that the coupling makes in r²SCAN+U would leave a gap of 2.41 eV, but what it does to this partly filled shell there needn't hold in HSE06.", "The remaining notes are on the crystal's structure and ground state.", "The lowest calculated mixture of competing phases rests on the fitted energy of W, with which that metal's compounds are usually off by 0.1 eV for each of its atoms, and seldom by over 0.3. Alloys and other metal-rich compounds of W are left out in r²SCAN+U, and one of them might lower the mixture.", "The gap depends on the magnetic order: on the k-points of the final runs in r²SCAN+U, an order with opposed spins at +3.1 meV per Cr or W atom has a gap about 0.4 eV wider than the given order's."]}, "run_times": {"this_property": ["HSE06 single point with band energies (17 atoms, 3×3×3 k-mesh, bands at 6 k-points, spin-polarised): 47 s on 16 vCPUs (AMD EPYC)."]}}